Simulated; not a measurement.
{"formula": "EuSc3(BO3)4", "space_group": "C2/c", "property": "band gap", "method": {"name": "HSE06, without phonons or spin–orbit coupling", "program": "dft", "known_error": "We have no test on trivalent europium, whose empty 4f level may set the gap, and in our tests on three chalcogenides of divalent europium, whose gaps start from 4f levels, HSE06 was 1 to 1.5 eV narrower than the measured gap."}, "notes": ["HSE06's band edges were sought on its k-mesh, at points where the ground state's bands lie at or near their edges, and where its own levels pointed to a narrower gap. So a place that symmetry doesn't fix is usually taken from those bands, and is only rough.", "HSE06 with spin–orbit coupling isn't set up here for magnets.", "Spin–orbit coupling, which is left out, splits a partly filled f shell, and may change this gap markedly.", "Coordinates of k are in the reciprocal axes of the conventional cell.", "The remaining notes are on the crystal's structure and ground state.", "r²SCAN puts Eu's filled 4f levels too high, which narrows the gap of a compound of divalent Eu or closes it, and its volume can be 5% too small. It also binds trivalent Eu too weakly, by about 0.6 eV for each Eu atom beyond its usual error, in our test against measurement.", "r²SCAN can choose the wrong magnetic order, or give one to a crystal that really has none."], "caution": "The crystal's structure or ground state is in some doubt; see the notes after the results.", "values": {"band_gap_eV": 2.52, "gap_type": "direct", "valence_top_at": "near k = (0.14, 0, 0.17)", "conduction_bottom_at": "near k = (0.14, 0, 0.17)", "least_direct_gap_eV": 2.52, "band_gap_with_spin_orbit_eV": null}, "structure": {"cell": {"a": 7.599, "b": 9.876, "c": 12.04, "beta": 105.32}, "sites": [["Eu", "4e", 0, 0.0421, 0.25], ["Sc", "4e", 0, 0.5703, 0.25], ["Sc", "8f", 0.0479, 0.2493, 0.5272], ["B", "8f", 0.2023, 0.3026, 0.2253], ["B", "8f", 0.2422, 0.0239, 0.9977], ["O", "8f", 0.065, 0.2382, 0.1465], ["O", "8f", 0.0928, 0.0869, 0.9263], ["O", "8f", 0.1171, 0.4036, 0.932], ["O", "8f", 0.1665, 0.2787, 0.7057], ["O", "8f", 0.2095, 0.4401, 0.2412], ["O", "8f", 0.2526, 0.3847, 0.5051]], "relaxed_in": "r²SCAN", "starting_structure": "a measured one from the Crystallography Open Database"}, "ground_state": {"method": "r²SCAN", "program": "dft", "energy_above_hull_meV_per_atom": 11, "band_gap_eV": 0.27, "magnetic_order": "ferromagnetic", "kind_of_order_is_decided_in_this_method": false}, "notes_on_the_results": {"notes": ["Both edges belong to the majority spin.", "The conduction bands are as low at Γ, to within 0.01 eV.", "The remaining notes are on the crystal's structure and ground state.", "Its Eu has a moment of about 6 μB, which marks it as trivalent, or nearly so. The real trivalent ion has no moment in its ground state, since its orbital moment, which is left out here, cancels its spin. r²SCAN also puts its one empty majority-spin 4f level at or just above the Fermi level, which closes any real gap or makes it far too narrow.", "The magnetic order is undecided, since the lowest states are too close to rank with confidence."]}, "run_times": {"this_property": ["HSE06 single point with band energies (40 atoms, 18 k-points, bands at 6 k-points, spin-polarised): 1.7 min on 16 vCPUs (AMD EPYC)."]}}